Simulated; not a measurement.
{"property": "capture of carriers at a defect's level", "host": "crystalline InGaZnO₄, with Ga and Zn ordered in rows", "formula": "InGaZnO4", "space_group": "P2/m", "defect": "a vacancy of Zn", "symbol": "v_Zn", "level": "(0/-1)", "method": "Every value is calculated by DFT, and not measured, in our plane-wave PAW DFT code. Each is under its method's name: the screened hybrid HSE06; DD-r²SCAN, which is r²SCAN with a share of 1/ε∞ = 0.247 of unscreened exact exchange; the middle-range hybrid HISS; or plain r²SCAN, whose gap is too narrow. The cell has 168 sites, on r²SCAN's lattice, with one mean-value k-point and smooth cutoffs centred on 510 eV (HSE06 and HISS) and 540 eV (DD-r²SCAN and r²SCAN). Each charge's start came from a search of many sites, shapes and spins in r²SCAN and HSE06, on an earlier build. HSE06 relaxed those starts. To find two states that a downhill path joins, one charge's structure is then given the other charge and relaxed. Each method relaxed both states at those spins, and followed each along the line through the minima, with closed shells kept unpolarised. Lower electronic states were searched for at both minima's structures, and not at the other points. The points take a looser SCF tolerance than the default, which moved a test's energy by under 0.2 meV. Where the carrier leaves its orbital on the defect, the difference of the two curves is extended as a straight line. Levels have Kumagai and Oba's correction (Phys. Rev. B 89, 195205), and count from that method's own band edges. The ions beyond the cell are added, as a second vibration that a point charge displaces, to the relaxation energies, Huang–Rhys factors, light, barriers and cross-sections. Cross-sections follow Alkauskas, Yan and Van de Walle (Phys. Rev. B 90, 075202), on each method's anharmonic curves. All take HSE06's electron–phonon coupling with the bands within 26 meV of the edge, uncorrected for the cell's charge, and a point charge's Sommerfeld factor at HSE06's harmonic mean mass. That analysis is by our own code. There is no spin–orbit coupling, dispersion term, vibrational entropy or narrowing of the gap by vibrations.", "lab_check": {"result": "This kind missed most of the marks that were set before it was compared with measurements. Only its levels passed. The figures are HSE06's, mostly for Si, Ge and GaN, and no gate oxide or silicon nitride was checked.", "levels": "Passed in HSE06 and DD-r²SCAN, and missed in the other two. 55 of 57 were found, and missed by 0.13 eV on average (10% of the gap), and by up to 0.67. DD-r²SCAN's missed by 0.13, HISS's by 0.18 and r²SCAN's by 0.28. Differences within a host missed by 0.14 eV, which is 90% of their mean size, though those over 0.2 eV had the right sign in 93% of pairs. The only three in oxides (Ga₂O₃ and ZnO) were all about 0.4 eV too shallow (34 to 71% of their depth). HSE06's gaps of GaN and AlN are 8% too narrow, and the other hybrids' 5 to 16% too wide. Oxides' gaps may be further off.", "relaxation_energies": "Missed. 20 were too large by 0.17 eV on average (53% of the measured mean), as an offset and not a factor, and the other hybrids' were larger still. In GaN about 0.07 eV of that comes from how the measured ones are defined. Changes within a host were good to 28%, and those over 0.1 eV had the right sign in 96% of pairs. Ten phonon energies were 37% too low, largely as they leave out the ions beyond the cell.", "light": "Missed. All 16 energies were too low, by 0.45 eV on average (17%; DD-r²SCAN's missed by 12% and HISS's by 11%) and by up to 1.3 in ZnO, though changes over 0.2 eV within a host all had the right sign. Ten widths in GaN were within 11% on average, but their order was unreliable.", "cross_sections": "Missed badly. 30 of 44 got a value. The 16 that release under three times their relaxation energy were off by a median factor of 10, and by up to 10⁵. The other 14 were off by a median factor of about 6,000, and by up to 10¹⁰ or more, nearly all too low, as were all 7 at attractive centres.", "barriers": "Missed. The cross-sections' own had a value for only 11, which missed by 0.02 eV on average, or as much as their size. Of the 16 classical barriers on the curves, 8 were under 0.1 eV, and the rest were 0.12 to 2.3 eV. So a high barrier or a small cross-section here doesn't show that the real capture is slow."}, "known_error": "A random sample, of 69 levels of 25 defects, was repeated in HSE06 in a cell about twice as large, at one k-point. In gaps over 2 eV the levels moved by 0.3% of the gap on average, the relaxation energies by 1.5% of their mean and the barriers by 5% of theirs. In narrower gaps those were 1.3%, 7% and 27%, the last mostly in a few cases. Cross-sections typically moved under twofold, but at worst by over 10⁵ (in Ge). By the later, fuller set of those repeats, about one in nine distances between the minima, and one in seven Huang–Rhys factors, moved by 10% or more. Searching 26 crossings in all coordinates changed their barriers by about 20% of their mean, and lowered 5 by over 0.1 eV. In a small cell, VASP's HSE06 repeated 172 sums of the two relaxation energies to 0.3% of their mean in the wider gaps, and to 0.5% in the narrower. In one more it ended in another electronic state, and was 55% higher. A barrier that rests on an extended curve is rough. Searching 61 defects again, with three times the random moves, found a lower state at 7 of their 183 stable charges (4%).", "definitions": "Q is the mass-weighted distance along the straight line from the higher charge's minimum (x = 0) to the lower's (x = 1). A charge's relaxation energy is its energy at the other's structure above its own minimum. Its phonon energy is from the cell's curvature along Q about that minimum, and its Huang–Rhys factor counts the phonons in its relaxation. A barrier on the curves is the least classical energy at which the two states meet, with the carrier at its band's edge. Tunnelling or a crossing off the line can make a real activation energy far lower, and a repulsive centre's field adds to it. Marcus's is (released − λ)²/4λ, for the mean relaxation energy λ, where the two are within twofold. A capture is inverted if it releases more than the final charge's relaxation energy. Light's energies are vertical ones, between the level and that band's edge. They're given where they lie in the gap and both charges keep the carrier on the defect, and don't show that it glows. A width is at half height, for a Gaussian. It takes one vibration along the line for all those in the cell, and so is narrower than they would give wherever soft and stiff ones both take part. A cross-section is for direct capture by many phonons alone, into one final structure, and is the coefficient over √(3kT/m), with the density-of-states mass. It leaves out capture through excited or hydrogen-like states, other vibrations, Auger capture and light, so a real one can be far larger. The carrier is taken to be in its band, though many oxides trap holes by themselves. A host's atom between the sites, with an empty site beside it, has sometimes just swung aside by about 1 Å, with its bonds whole. A small v is a vacancy.", "notes_with_values_in_HSE06_unless_they_name_another_method": ["Some of these results are doubtful; see the notes after them."], "band_gap_eV": {"HSE06": 3.02, "DD-r²SCAN": 4.08, "HISS": 4.04, "r²SCAN": 1.79}, "level_above_valence_band_eV": {"HSE06": 0.71, "DD-r²SCAN": 1.37, "HISS": 1.26, "r²SCAN": 0.07}, "distance_between_the_minima_u½Å": {"HSE06": 3.02, "DD-r²SCAN": 3.33, "HISS": 3.4, "r²SCAN": 0.89}, "longest_move_of_an_atom_Å": {"HSE06": 0.2, "DD-r²SCAN": 0.22, "HISS": 0.23, "r²SCAN": 0.04}, "part_of_each_relaxation_energy_from_ions_beyond_the_cell_eV": 0.26, "states": [{"charge": 0, "net_spin_μB": 0, "structure_in_HSE06": "A 5-fold site of Zn is empty.", "relaxation_is_a_rough_one_from_an_extended_curve_in": "HSE06", "relaxation_energy_eV": {"HSE06": 0.88, "DD-r²SCAN": 1.0, "HISS": 1.15, "r²SCAN": 0.3}, "phonon_energy_meV": {"HSE06": 25, "DD-r²SCAN": 26, "HISS": 27, "r²SCAN": 21}, "Huang_Rhys_factor": {"HSE06": 29.0, "DD-r²SCAN": 32.0, "HISS": 37.0, "r²SCAN": 5.5}}, {"charge": -1, "net_spin_μB": 1, "structure_in_HSE06": "A 5-fold site of Zn is empty.", "relaxation_energy_eV": {"DD-r²SCAN": 1.26, "HISS": 1.37, "r²SCAN": 0.33}, "phonon_energy_meV": {"HSE06": 29, "DD-r²SCAN": 30, "HISS": 30, "r²SCAN": 27}, "Huang_Rhys_factor": {"HSE06": 28.0, "DD-r²SCAN": 37.0, "HISS": 40.0, "r²SCAN": 6.2}}], "electron_capture": {"reaction": "v_Zn(0) + e⁻ → v_Zn(-1)", "centre": "neutral", "energy_released_eV": {"HSE06": 2.31, "DD-r²SCAN": 2.71, "HISS": 2.78, "r²SCAN": 1.72}, "barrier_rests_on_an_extended_curve_in": "HSE06, DD-r²SCAN and HISS", "barrier_on_the_curves_eV": {"HSE06": "0.2 to 0.5, by whether the extension is straight or follows the carrier's eigenvalue, whose 0.2 is usually the nearer", "DD-r²SCAN": "0.4 to 0.5, by whether the extension is straight or follows the carrier's eigenvalue, whose 0.4 is usually the nearer"}, "Marcus's_barrier_eV": {"HSE06": 0.51, "DD-r²SCAN": 0.56, "HISS": 0.46, "r²SCAN": 1.57}, "emitted_light_eV": {"HSE06": 1.33, "DD-r²SCAN": 1.46, "HISS": 1.41, "r²SCAN": 1.39}, "its_width_at_0_K_eV": {"DD-r²SCAN": 0.46, "HISS": 0.51, "r²SCAN": 0.34}, "absorbed_light_that_frees_the_carrier_eV": {"DD-r²SCAN": 3.71, "HISS": 3.93}, "doubts_on_the_cross_section": "The coupling along the line is very weak, as it is where symmetry forbids it, so other vibrations, or a band just past the edge, may carry the capture. The coupling was taken at a minimum beyond the stretch over which the curves follow one orbital, so it may be another orbital's.", "direct_multiphonon_cross_section_at_300_K_cm²": {"HISS": 5e-24, "r²SCAN": "under 1e-24"}, "in_HSE06": {"coupling_eV_per_u½Å": 0.0003, "coupling_taken_at": "v_Zn(0)", "Sommerfeld_factor_at_300_K": 1.0}}, "hole_capture": {"reaction": "v_Zn(-1) + h⁺ → v_Zn(0)", "centre": "attractive", "energy_released_eV": {"HSE06": 0.71, "DD-r²SCAN": 1.37, "HISS": 1.26, "r²SCAN": 0.07}, "barrier_rests_on_an_extended_curve_in": "HSE06, DD-r²SCAN and HISS", "barrier_on_the_curves_eV": {"HSE06": 0.01, "DD-r²SCAN": 0.03, "HISS": 0.0, "r²SCAN": 0.04}, "Marcus's_barrier_eV": {"HSE06": 0.01, "DD-r²SCAN": 0.01, "HISS": 0.0, "r²SCAN": 0.05}, "emitted_light_eV": {"DD-r²SCAN": 0.37, "HISS": 0.11}, "absorbed_light_that_frees_the_carrier_eV": {"HSE06": 1.69, "DD-r²SCAN": 2.63, "HISS": 2.63, "r²SCAN": 0.4}, "doubts_on_the_cross_section": "The coupling was taken at a minimum beyond the stretch over which the curves follow one orbital, so it may be another orbital's. A value over 2.1e-14 cm² passes what s-wave scattering allows at 300 K, so it only shows that the capture is very fast.", "direct_multiphonon_cross_section_at_300_K_cm²": {"HSE06": 6.8e-13, "DD-r²SCAN": 6.1e-13, "HISS": 1.2e-12, "r²SCAN": 3.3e-14}, "its_range_among_the_hybrids_in_decades": 0.3, "in_HSE06": {"coupling_eV_per_u½Å": 0.039, "coupling_taken_at": "v_Zn(0)", "Sommerfeld_factor_at_300_K": 18.0, "coefficient_at_300_K_cm³_per_s": 5.5e-06, "cross_section_cm²": {"150 K": 1.5e-12, "450 K": 4.1e-13}, "its_activation_energy_near_300_K_eV": -0.03}}, "agreement_between_methods": {"the_level_lies": {"in the gap's lower half": "HSE06, DD-r²SCAN, HISS and r²SCAN"}, "the_lower_barrier_on_the_curves_is": {"the hole's": "HISS and r²SCAN"}, "the_electron's_capture_is": {"inverted": "HSE06, DD-r²SCAN, HISS and r²SCAN"}, "the_hole's_capture_is": {"not inverted": "HSE06 and r²SCAN", "inverted": "DD-r²SCAN and HISS"}, "range_of_λ_among_the_hybrids_as_percent_of_its_mean": 30}, "atoms_in_HSE06": {"orbital_that_takes_the_carrier": "By Löwdin's projections at x = 0.5 and one k-point, which can make like atoms differ, it has 64% on O4 (mostly p), 6% on O6 (mostly p) and 6% on O7 (mostly p), and 4% on the half of the atoms that is furthest from the defect.", "bonds_and_near_distances_that_change_most_Å_from_0_to_-1": ["Zn1–O4 2.463 → 2.167", "Zn1–O8 1.960 → 2.091", "Ga2–O4 1.933 → 1.836", "Ga1–O4 1.933 → 1.836", "Ga2–O7 2.102 → 2.179", "Ga1–O6 2.104 → 2.178", "O1–O4 3.015 → 3.059", "O1–O5 4.482 → 4.523", "O5–O4 3.176 → 3.145"], "shortest_distances_between_a_vacancy's_neighbours_Å": ["O–O 2.85 → 2.87 (2.72 in the perfect crystal)", "O–O 2.85 → 2.88 (2.72 in the perfect crystal)", "O–O 3.02 → 3.06 (2.97 in the perfect crystal)", "O–O 3.18 → 3.15 (2.92 in the perfect crystal)", "O–O 3.18 → 3.18 (3.07 in the perfect crystal)", "O–O 3.18 → 3.19 (3.07 in the perfect crystal)"], "columns": "atom | place at x = 0, in Å from the defect's middle | move to x = 1, in Å | moments at x = 0 and 1, in μB | Bader charges likewise", "nearest_atoms": ["O1 | -0.04 -0.02 -1.99 | 0.01 0.00 0.01 | -0.80 0.80 | -0.77 -0.78", "O2 | 1.77 -0.96 0.44 | 0.02 0.00 0.01 | -0.02 0.01 | -1.31 -1.31", "O3 | 0.07 2.03 0.44 | 0.00 0.01 0.01 | -0.01 0.01 | -1.31 -1.31", "O4 | -1.83 -1.06 0.19 | 0.03 0.01 0.10 | 0.77 0.03 | -0.81 -1.31", "O5 | 0.07 0.04 2.49 | 0.03 0.01 0.05 | 0.01 0.00 | -1.32 -1.33", "Zn1 | -1.59 -0.92 2.64 | 0.00 0.00 -0.20 | 0.02 0.00 | 1.35 1.37", "Ga1 | -3.42 0.04 0.04 | 0.10 -0.07 0.02 | 0.01 0.00 | 2.00 1.99", "Ga2 | -1.69 -2.98 0.05 | -0.01 0.12 0.01 | 0.01 0.00 | 2.00 1.99", "O6 | -3.31 -0.05 2.14 | -0.06 0.04 0.10 | 0.05 0.00 | -1.31 -1.34", "O7 | -1.71 -2.84 2.15 | 0.01 -0.08 0.09 | 0.04 0.00 | -1.31 -1.34", "O8 | -1.64 -0.95 4.60 | 0.00 0.00 -0.07 | 0.01 0.00 | -1.31 -1.30"]}, "curves_in_HSE06": {"columns": "x | Q in u½Å | the cell's energy in eV above its own minimum, of v_Zn(0) | of v_Zn(-1). Brackets mark a point that the curve leaves out, as one charge's electrons are changing their state there or before it, and a dash one that wasn't obtained.", "points": ["-1.88 | -5.66 | 2.606 | (4.029)", "-1.39 | -4.19 | 1.405 | (2.693)", "-0.92 | -2.78 | 0.608 | (1.763)", "-0.47 | -1.42 | 0.155 | (1.163)", "0.00 | 0.00 | 0.000 | (0.713)", "0.25 | 0.75 | 0.040 | 0.452", "0.50 | 1.51 | 0.152 | 0.216", "0.75 | 2.26 | (0.308) | 0.057", "1.00 | 3.02 | (0.448) | 0.000", "1.40 | 4.21 | (0.686) | 0.160", "1.76 | 5.31 | (1.155) | 0.623", "2.12 | 6.38 | – | 1.429", "2.46 | 7.43 | – | 2.641"]}, "host_crystal": {"primitive_cell_Å": ["6.6346 0.0248 0.0275", "-1.6479 2.8543 0.0000", "1.6985 0.9806 8.6074"], "supercell_matrix": [[-2, -3, 1], [0, 3, -1], [-1, -3, -1]], "nearest_image_Å": 13.2, "means_over_directions_in_r²SCAN": {"optical_permittivity": 4.05, "static_permittivity": 11.9, "mean_longitudinal_optical_phonon_meV": 70}, "masses_of_one_band_and_valley_in_HSE06": {"electron": {"density_of_states": 0.25, "harmonic_mean": 0.25}, "hole": {"density_of_states": 2.1, "harmonic_mean": 1.7}}}, "notes_on_the_results": {"notes_with_values_in_HSE06_unless_they_name_another_method": ["This v_Zn(0) lies 0.53 eV above the lowest that was found at that charge, and so is metastable. The level between the two charges' lowest states is at 1.24 eV from the valence band's edge.", "v_Zn(0) is never the lowest charge (a negative U), by at least 0.07 eV: +1 and -2 are equal at 1.22 eV from the valence band's edge.", "v_Zn(0) has opposed moments, and may be a broken-symmetry stand-in for its true spin state.", "v_Zn(-1) is never the lowest charge (a negative U), by at least 0.09 eV: +1 and -2 are equal at 1.22 eV from the valence band's edge.", "In HSE06, DD-r²SCAN and HISS v_Zn(-1) changes its electronic state on the way to the conduction band, probably as its remaining hole hops to the carrier's atom. Its curve is extended from before that change.", "In HSE06 and HISS the curves leave out one or more points at or between the minima, from where the energy or slope breaks from their trend, so barriers beyond that are less sure.", "In DD-r²SCAN the carrier changes its orbital on the defect between the minima. The curves keep to one orbital, so barriers beyond that change are less sure."]}, "run_times": ["HSE06 relaxation and search for lower electronic states in our DFT code, 4 runs (167 atoms): 22 to 111 s each on one H200.", "HSE06 in our DFT code: both charges' relaxations, the points of both curves, and the searches for lower electronic states (167 atoms): 287 s on one H200.", "HSE06 relaxation of the perfect supercell, and band edges in the primitive cell, in our DFT code (168 atoms): 20 s on one H200.", "HSE06 electron–phonon couplings with the band edges in our DFT code (167 atoms): 204 s on one H200.", "DD-r²SCAN in our DFT code: both charges' relaxations, the points of both curves, and the searches for lower electronic states (167 atoms): 505 s on one H200.", "DD-r²SCAN relaxation of the perfect supercell, and band edges in the primitive cell, in our DFT code (168 atoms): 27 s on one H200.", "HISS in our DFT code: both charges' relaxations, the points of both curves, and the searches for lower electronic states (167 atoms): 424 s on one H200.", "HISS relaxation of the perfect supercell, and band edges in the primitive cell, in our DFT code (168 atoms): 41 s on one H200.", "r²SCAN in our DFT code: both charges' relaxations, the points of both curves, and the searches for lower electronic states (167 atoms): 1,379 s on 32 vCPUs (Intel Xeon).", "r²SCAN relaxation of the perfect supercell, and band edges in the primitive cell, in our DFT code (168 atoms): 18 s on 32 vCPUs (AMD EPYC)."]}